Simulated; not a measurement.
{"material": "amorphous Hf₀.₉Mg₀.₁O₁.₆₃N₀.₁₈ on 4H-SiC", "family": "amorphous insulators on GaN and silicon carbide", "design": {"channel": "4H-SiC", "host": "Hf", "guest": "Mg", "share": 0.1, "nitrogen": 0.1}, "what": "one periodic stack of amorphous Hf₀.₉Mg₀.₁O₁.₆₃N₀.₁₈ and 4H-SiC(0001), with two interfaces", "formula": "Hf31Mg3C120H24N8O65Si120", "method": "Quenched from the melt with the learned potential PET-MAD, and partly relaxed in r²SCAN with the channel's inner planes held. The barriers use this stack's line-up, HSE06 edges for the channel, and dielectric-dependent PBE0 edges for the vibrating glass. The channel is two mirrored halves, whose backs are capped with hydrogen and face each other across a gap.", "check_against_measurements": {"summary": "Barriers for holes were compared with 18 photoemission values from three groups, mostly of simple oxides on GaN. A change of insulator within one group's values was 0.63 eV off, against 1.03 eV for predicting no change, but among the metal oxides alone it was hardly better than predicting no change. Barriers for electrons failed the same check (1.6 eV off, no better than no change), and oxynitrides, the interface's own dipole and the other properties are unchecked.", "properties": {"barrier for holes": {"bar": "missed, with an error in a change of 0.63 eV, where 0.5 was allowed and predicting no change gives 1.03", "least_change_taken_as_resolved": "0.65 eV"}}, "failed": {"barrier for electrons": "an error in a change of 1.63 eV, against a bar of 0.50 and 1.60 for predicting no change"}}, "known_limit": "Against 12 measured cases on GaN and SiC, ten of this method's conduction edges were within about 0.8 eV, as often high as low. MgO's was about 3 eV too low, and that of an oxide of Al and Ti 1.5 eV too high. So a change in the barrier for electrons between insulators was no better than predicting none.", "caveats": ["By our own rule, a cell is partly crystallised if its cations' strongest Bragg peak is over half a perfect crystal's. Glassy ones have 0.15 to 0.4 of it, and some lie between.", "The hybrid's gaps of these glasses can miss those of real films by about 2 eV either way. Silica's is 9.9 eV against a measured 8.9 (Afanas'ev and Stesmans, 2000), and MgO's barriers on GaN are 2.3 eV for holes and 0.1 for electrons, against a measured 1.2 and 2.8 (Supardan and colleagues, 2019)."], "against_photoemission": "This very pair wasn't compared. In the check's HfO₂ on 4H-SiC, the insulator's conduction edge over the channel's valence edge is 0.23 eV above one group's measured value, and the barrier for holes is 0.57 eV above one group's measured value. Nitrogen moves the valence edge, and this design may miss by another amount.", "quench_ps": 13.8, "partly_crystallised": false, "strongest_bragg_peak_of_the_cations": 0.354, "barriers_ev": {"electrons": 0.374, "holes": 1.945}, "r2scan_gap_at_one_k_point_ev": 2.925, "largest_force_left_ev_angstrom": 0.065, "structure_from_learned_potential": {"lattice_angstrom": [[9.228, 5.328, 0.0], [-9.228, 5.328, 0.0], [0.0, 0.0, 43.607]], "sites_fractional": [["Si", 0.0054, 0.5036, 0.628], ["Si", 0.168, 0.8325, 0.629], ["Si", 0.004, 0.0047, 0.6276], ["Si", 0.1725, 0.3346, 0.628], ["Si", 0.3353, 0.668, 0.6284], ["Si", 0.3358, 0.1673, 0.6291], ["Si", 0.5014, 0.501, 0.6304], ["Si", 0.6708, 0.8369, 0.6276], ["Si", 0.5049, 0.0037, 0.6314], ["Si", 0.6684, 0.3356, 0.6287], ["Si", 0.8342, 0.6685, 0.6283], ["Si", 0.8353, 0.1721, 0.6284], ["C", 0.1698, 0.6682, 0.6136], ["C", 0.3358, 0.0003, 0.6155], ["C", 0.1703, 0.1685, 0.6137], ["C", 0.3365, 0.5015, 0.6143], ["C", 0.5029, 0.836, 0.6148], ["C", 0.502, 0.3355, 0.6147], ["C", 0.6678, 0.668, 0.6142], ["C", 0.8357, 0.0044, 0.6143], ["C", 0.6688, 0.1699, 0.6143], ["C", 0.8365, 0.5025, 0.6147], ["C", 0.0013, 0.835, 0.6143], ["C", 0.0045, 0.3357, 0.6143], ["Si", 0.1673, 0.6669, 0.5706], ["Si", 0.3341, 0.0, 0.5716], ["Si", 0.1675, 0.167, 0.5706], ["Si", 0.334, 0.5002, 0.571], ["Si", 0.5003, 0.834, 0.5712], ["Si", 0.5002, 0.3337, 0.5712], ["Si", 0.6664, 0.6665, 0.5708], ["Si", 0.8334, 0.0007, 0.5707], ["Si", 0.6665, 0.167, 0.5711], ["Si", 0.8337, 0.5003, 0.5709], ["Si", 0.0002, 0.8335, 0.5709], ["Si", 0.0008, 0.3338, 0.5708], ["C", 0.1667, 0.5, 0.5564], ["C", 0.3333, 0.8333, 0.5564], ["C", 0.1667, 1.0, 0.5564], ["C", 0.3333, 0.3333, 0.5564], ["C", 0.5, 0.6667, 0.5564], ["C", 0.5, 0.1667, 0.5564], ["C", 0.6667, 0.5, 0.5564], ["C", 0.8333, 0.8333, 0.5564], ["C", 0.6667, 1.0, 0.5564], ["C", 0.8333, 0.3333, 0.5564], ["C", 0.0, 0.6667, 0.5564], ["C", 0.0, 0.1667, 0.5564], ["Si", 0.1667, 0.5, 0.513], ["Si", 0.3333, 0.8333, 0.513], ["Si", 0.1667, 1.0, 0.513], ["Si", 0.3333, 0.3333, 0.513], ["Si", 0.5, 0.6667, 0.513], ["Si", 0.5, 0.1667, 0.513], ["Si", 0.6667, 0.5, 0.513], ["Si", 0.8333, 0.8333, 0.513], ["Si", 0.6667, 1.0, 0.513], ["Si", 0.8333, 0.3333, 0.513], ["Si", 0.0, 0.6667, 0.513], ["Si", 0.0, 0.1667, 0.513], ["C", 0.1667, 0.6667, 0.4985], ["C", 0.3333, 0.0, 0.4985], ["C", 0.1667, 0.1667, 0.4985], ["C", 0.3333, 0.5, 0.4985], ["C", 0.5, 0.8333, 0.4985], ["C", 0.5, 0.3333, 0.4985], ["C", 0.6667, 0.6667, 0.4985], ["C", 0.8333, 0.0, 0.4985], ["C", 0.6667, 0.1667, 0.4985], ["C", 0.8333, 0.5, 0.4985], ["C", 0.0, 0.8333, 0.4985], ["C", 0.0, 0.3333, 0.4985], ["Si", 0.1667, 0.6667, 0.4552], ["Si", 0.3333, 0.0, 0.4552], ["Si", 0.1667, 0.1667, 0.4552], ["Si", 0.3333, 0.5, 0.4552], ["Si", 0.5, 0.8333, 0.4552], ["Si", 0.5, 0.3333, 0.4552], ["Si", 0.6667, 0.6667, 0.4552], ["Si", 0.8333, 0.0, 0.4552], ["Si", 0.6667, 0.1667, 0.4552], ["Si", 0.8333, 0.5, 0.4552], ["Si", 0.0, 0.8333, 0.4552], ["Si", 0.0, 0.3333, 0.4552], ["C", 1.0, 0.5, 0.4409], ["C", 0.1667, 0.8333, 0.4409], ["C", 0.0, 0.0, 0.4409], ["C", 0.1667, 0.3333, 0.4409], ["C", 0.3333, 0.6667, 0.4409], ["C", 0.3333, 0.1667, 0.4409], ["C", 0.5, 0.5, 0.4409], ["C", 0.6667, 0.8333, 0.4409], ["C", 0.5, 1.0, 0.4409], ["C", 0.6667, 0.3333, 0.4409], ["C", 0.8333, 0.6667, 0.4409], ["C", 0.8333, 0.1667, 0.4409], ["Si", 1.0, 0.5, 0.3975], ["Si", 0.1667, 0.8333, 0.3975], ["Si", 0.0, 0.0, 0.3975], ["Si", 0.1667, 0.3333, 0.3975], ["Si", 0.3333, 0.6667, 0.3975], ["Si", 0.3333, 0.1667, 0.3975], ["Si", 0.5, 0.5, 0.3975], ["Si", 0.6667, 0.8333, 0.3975], ["Si", 0.5, 1.0, 0.3975], ["Si", 0.6667, 0.3333, 0.3975], ["Si", 0.8333, 0.6667, 0.3975], ["Si", 0.8333, 0.1667, 0.3975], ["C", 0.1667, 0.6667, 0.383], ["C", 0.3333, 0.0, 0.383], ["C", 0.1667, 0.1667, 0.383], ["C", 0.3333, 0.5, 0.383], ["C", 0.5, 0.8333, 0.383], ["C", 0.5, 0.3333, 0.383], ["C", 0.6667, 0.6667, 0.383], ["C", 0.8333, 0.0, 0.383], ["C", 0.6667, 0.1667, 0.383], ["C", 0.8333, 0.5, 0.383], ["C", 0.0, 0.8333, 0.383], ["C", 0.0, 0.3333, 0.383], ["H", 0.1667, 0.6667, 0.3585], ["H", 0.3333, 0.0, 0.3585], ["H", 0.1667, 0.1667, 0.3585], ["H", 0.3333, 0.5, 0.3585], ["H", 0.5, 0.8333, 0.3585], ["H", 0.5, 0.3333, 0.3585], ["H", 0.6667, 0.6667, 0.3585], ["H", 0.8333, 0.0, 0.3585], ["H", 0.6667, 0.1667, 0.3585], ["H", 0.8333, 0.5, 0.3585], ["H", 0.0, 0.8333, 0.3585], ["H", 0.0, 0.3333, 0.3585], ["Si", 0.9982, 0.5018, 0.9964], ["Si", 0.1562, 0.833, 0.9978], ["Si", 0.9959, 0.0007, 0.0012], ["Si", 0.1645, 0.3411, 0.9986], ["Si", 0.3353, 0.6722, 0.9996], ["Si", 0.3266, 0.167, 0.9999], ["Si", 0.4989, 0.502, 0.9987], ["Si", 0.667, 0.8367, 0.0029], ["Si", 0.4928, 0.0002, 0.0014], ["Si", 0.6619, 0.3305, 0.999], ["Si", 0.8286, 0.6643, 0.0003], ["Si", 0.8275, 0.1669, 0.9991], ["C", 0.1647, 0.669, 0.0125], ["C", 0.3244, 0.9991, 0.0137], ["C", 0.1628, 0.1711, 0.0137], ["C", 0.3332, 0.5032, 0.0135], ["C", 0.4981, 0.8357, 0.0152], ["C", 0.4971, 0.3337, 0.0133], ["C", 0.6634, 0.6654, 0.0147], ["C", 0.8327, 0.0046, 0.0152], ["C", 0.6623, 0.1672, 0.0146], ["C", 0.8299, 0.4975, 0.013], ["C", 0.9936, 0.8324, 0.0149], ["C", 0.9962, 0.3351, 0.0129], ["Si", 0.1661, 0.6671, 0.0567], ["Si", 0.3311, 0.9994, 0.0574], ["Si", 0.166, 0.1678, 0.0575], ["Si", 0.3333, 0.5004, 0.0573], ["Si", 0.4991, 0.8335, 0.0582], ["Si", 0.4998, 0.3335, 0.0573], ["Si", 0.666, 0.6658, 0.0579], ["Si", 0.8337, 0.0015, 0.0581], ["Si", 0.6664, 0.1674, 0.0577], ["Si", 0.833, 0.4991, 0.057], ["Si", 0.9991, 0.8329, 0.0578], ["Si", 0.9994, 0.3339, 0.0568], ["C", 0.1667, 0.5, 0.072], ["C", 0.3333, 0.8333, 0.072], ["C", 0.1667, 1.0, 0.072], ["C", 0.3333, 0.3333, 0.072], ["C", 0.5, 0.6667, 0.072], ["C", 0.5, 0.1667, 0.072], ["C", 0.6667, 0.5, 0.072], ["C", 0.8333, 0.8333, 0.072], ["C", 0.6667, 1.0, 0.072], ["C", 0.8333, 0.3333, 0.072], ["C", 0.0, 0.6667, 0.072], ["C", 0.0, 0.1667, 0.072], ["Si", 0.1667, 0.5, 0.1155], ["Si", 0.3333, 0.8333, 0.1155], ["Si", 0.1667, 1.0, 0.1155], ["Si", 0.3333, 0.3333, 0.1155], ["Si", 0.5, 0.6667, 0.1155], ["Si", 0.5, 0.1667, 0.1155], ["Si", 0.6667, 0.5, 0.1155], ["Si", 0.8333, 0.8333, 0.1155], ["Si", 0.6667, 1.0, 0.1155], ["Si", 0.8333, 0.3333, 0.1155], ["Si", 0.0, 0.6667, 0.1155], ["Si", 0.0, 0.1667, 0.1155], ["C", 0.1667, 0.6667, 0.1299], ["C", 0.3333, 0.0, 0.1299], ["C", 0.1667, 0.1667, 0.1299], ["C", 0.3333, 0.5, 0.1299], ["C", 0.5, 0.8333, 0.1299], ["C", 0.5, 0.3333, 0.1299], ["C", 0.6667, 0.6667, 0.1299], ["C", 0.8333, 0.0, 0.1299], ["C", 0.6667, 0.1667, 0.1299], ["C", 0.8333, 0.5, 0.1299], ["C", 0.0, 0.8333, 0.1299], ["C", 0.0, 0.3333, 0.1299], ["Si", 0.1667, 0.6667, 0.1732], ["Si", 0.3333, 0.0, 0.1732], ["Si", 0.1667, 0.1667, 0.1732], ["Si", 0.3333, 0.5, 0.1732], ["Si", 0.5, 0.8333, 0.1732], ["Si", 0.5, 0.3333, 0.1732], ["Si", 0.6667, 0.6667, 0.1732], ["Si", 0.8333, 0.0, 0.1732], ["Si", 0.6667, 0.1667, 0.1732], ["Si", 0.8333, 0.5, 0.1732], ["Si", 0.0, 0.8333, 0.1732], ["Si", 0.0, 0.3333, 0.1732], ["C", 1.0, 0.5, 0.1875], ["C", 0.1667, 0.8333, 0.1875], ["C", 0.0, 0.0, 0.1875], ["C", 0.1667, 0.3333, 0.1875], ["C", 0.3333, 0.6667, 0.1875], ["C", 0.3333, 0.1667, 0.1875], ["C", 0.5, 0.5, 0.1875], ["C", 0.6667, 0.8333, 0.1875], ["C", 0.5, 1.0, 0.1875], ["C", 0.6667, 0.3333, 0.1875], ["C", 0.8333, 0.6667, 0.1875], ["C", 0.8333, 0.1667, 0.1875], ["Si", 1.0, 0.5, 0.231], ["Si", 0.1667, 0.8333, 0.231], ["Si", 0.0, 0.0, 0.231], ["Si", 0.1667, 0.3333, 0.231], ["Si", 0.3333, 0.6667, 0.231], ["Si", 0.3333, 0.1667, 0.231], ["Si", 0.5, 0.5, 0.231], ["Si", 0.6667, 0.8333, 0.231], ["Si", 0.5, 1.0, 0.231], ["Si", 0.6667, 0.3333, 0.231], ["Si", 0.8333, 0.6667, 0.231], ["Si", 0.8333, 0.1667, 0.231], ["C", 0.1667, 0.6667, 0.2454], ["C", 0.3333, 0.0, 0.2454], ["C", 0.1667, 0.1667, 0.2454], ["C", 0.3333, 0.5, 0.2454], ["C", 0.5, 0.8333, 0.2454], ["C", 0.5, 0.3333, 0.2454], ["C", 0.6667, 0.6667, 0.2454], ["C", 0.8333, 0.0, 0.2454], ["C", 0.6667, 0.1667, 0.2454], ["C", 0.8333, 0.5, 0.2454], ["C", 0.0, 0.8333, 0.2454], ["C", 0.0, 0.3333, 0.2454], ["H", 0.1667, 0.6667, 0.27], ["H", 0.3333, 0.0, 0.27], ["H", 0.1667, 0.1667, 0.27], ["H", 0.3333, 0.5, 0.27], ["H", 0.5, 0.8333, 0.27], ["H", 0.5, 0.3333, 0.27], ["H", 0.6667, 0.6667, 0.27], ["H", 0.8333, 0.0, 0.27], ["H", 0.6667, 0.1667, 0.27], ["H", 0.8333, 0.5, 0.27], ["H", 0.0, 0.8333, 0.27], ["H", 0.0, 0.3333, 0.27], ["O", 0.2442, 0.0953, 0.7311], ["O", 0.675, 0.8395, 0.9662], ["O", 0.4652, 0.3985, 0.7259], ["Hf", 0.8713, 0.8539, 0.6934], ["O", 0.4119, 0.4306, 0.7888], ["O", 0.8264, 0.6682, 0.6666], ["O", 0.1744, 0.3295, 0.6665], ["O", 0.3189, 0.1784, 0.9621], ["O", 0.6711, 0.342, 0.6668], ["O", 0.2758, 0.9191, 0.8552], ["Mg", 0.8259, 0.4931, 0.9362], ["Hf", 0.9532, 0.1497, 0.756], ["O", 0.4748, 0.7679, 0.7288], ["N", 0.9379, 0.8211, 0.7844], ["Hf", 0.4511, 0.5996, 0.8157], ["O", 0.7748, 0.255, 0.8971], ["Hf", 0.6529, 0.9504, 0.8222], ["Hf", 0.2857, 0.2525, 0.7024], ["O", 0.3311, 0.1734, 0.6663], ["O", 0.3991, 0.1867, 0.7885], ["O", 0.843, 0.2255, 0.7254], ["O", 0.0699, 0.4966, 0.7227], ["Hf", 0.9387, 0.9462, 0.823], ["O", 0.4584, 0.7767, 0.8426], ["Hf", 0.017, 0.3364, 0.6924], ["Hf", 0.1013, 0.4902, 0.8074], ["N", 0.1295, 0.0954, 0.8449], ["O", 0.3498, 0.674, 0.9614], ["O", 0.2263, 0.8001, 0.7347], ["Hf", 0.3022, 0.4305, 0.878], ["N", 0.0053, 0.5061, 0.957], ["O", 0.7206, 0.7982, 0.8373], ["Hf", 0.7437, 0.7883, 0.763], ["O", 0.8051, 0.1577, 0.9617], ["O", 0.1023, 0.392, 0.8945], ["Hf", 0.5482, 0.3676, 0.7667], ["O", 0.1064, 0.2503, 0.7224], ["O", 0.4253, 0.2188, 0.8466], ["Hf", 0.9232, 0.1967, 0.883], ["O", 0.8566, 0.0858, 0.8433], ["Hf", 0.1779, 0.5379, 0.9335], ["O", 0.6439, 0.313, 0.7294], ["Hf", 0.6592, 0.4824, 0.6977], ["O", 0.4831, 0.1485, 0.9057], ["Mg", 0.128, 0.1793, 0.9389], ["O", 0.7372, 0.7491, 0.9092], ["Hf", 0.4089, 0.0421, 0.817], ["O", 0.0331, 0.5756, 0.8394], ["O", 0.0004, 0.0076, 0.6652], ["Mg", 0.6651, 0.1748, 0.6922], ["O", 0.108, 0.9121, 0.9001], ["O", 0.927, 0.757, 0.8453], ["Hf", 0.6371, 0.1073, 0.9339], ["O", 0.8276, 0.6576, 0.9622], ["O", 0.8633, 0.5484, 0.7172], ["Hf", 0.9643, 0.8306, 0.9353], ["O", 0.6869, 0.685, 0.7184], ["O", 0.1536, 0.8092, 0.6657], ["O", 0.5246, 0.0156, 0.6678], ["O", 0.0093, 0.8214, 0.718], ["Hf", 0.3844, 0.8079, 0.7639], ["Hf", 0.4731, 0.3262, 0.9334], ["Hf", 0.137, 0.9174, 0.7557], ["O", 0.2906, 0.6289, 0.7896], ["O", 0.6332, 0.4385, 0.901], ["O", 0.9987, 0.5788, 0.7792], ["O", 0.0166, 0.5044, 0.666], ["O", 0.5318, 0.99, 0.7885], ["O", 0.1692, 0.358, 0.9603], ["Hf", 0.723, 0.6348, 0.871], ["O", 0.9702, 0.319, 0.7807], ["Hf", 0.6236, 0.2772, 0.8688], ["O", 0.8418, 0.1913, 0.6663], ["Hf", 0.0773, 0.7275, 0.873], ["N", 0.2301, 0.4192, 0.8317], ["O", 0.2303, 0.7126, 0.8975], ["Hf", 0.5065, 0.6873, 0.6908], ["N", 0.5048, 0.5067, 0.67], ["O", 0.4873, 0.0028, 0.9644], ["O", 0.9977, 0.9986, 0.9632], ["O", 0.6809, 0.8355, 0.6666], ["Hf", 0.2578, 0.2469, 0.8121], ["Hf", 0.8633, 0.4059, 0.7486], ["O", 0.6522, 0.3219, 0.9594], ["O", 0.9115, 0.6411, 0.9022], ["Hf", 0.2552, 0.0926, 0.8784], ["Hf", 0.0751, 0.6769, 0.7017], ["O", 0.2563, 0.8896, 0.7893], ["O", 0.733, 0.3844, 0.7856], ["N", 0.5757, 0.0709, 0.8482], ["O", 0.507, 0.5388, 0.8561], ["O", 0.7323, 0.4728, 0.8447], ["O", 0.855, 0.9588, 0.7309], ["O", 0.8123, 0.9911, 0.7881], ["O", 0.6817, 0.5858, 0.7806], ["N", 0.5802, 0.9211, 0.9099], ["Hf", 0.4292, 0.8765, 0.8775], ["Hf", 0.8591, 0.6025, 0.8056], ["O", 0.5058, 0.5005, 0.9601], ["O", 0.5649, 0.7681, 0.7861], ["O", 0.9652, 0.085, 0.909], ["O", 0.1249, 0.832, 0.9608], ["O", 0.3417, 0.6677, 0.6661], ["Hf", 0.5647, 0.7422, 0.9303], ["O", 0.3858, 0.5874, 0.9079], ["O", 0.0987, 0.1268, 0.7834], ["N", 0.2986, 0.2717, 0.9043]]}, "structure_after_r2scan": {"lattice_angstrom": [[9.228, 5.328, 0.0], [-9.228, 5.328, 0.0], [0.0, 0.0, 43.607]], "sites_fractional": [["Si", 0.0059, 0.5005, 0.628], ["Si", 0.1682, 0.8297, 0.6292], ["Si", 0.0042, 0.0018, 0.6278], ["Si", 0.173, 0.3322, 0.628], ["Si", 0.3361, 0.6659, 0.6283], ["Si", 0.336, 0.1644, 0.629], ["Si", 0.5023, 0.4985, 0.6304], ["Si", 0.6714, 0.8342, 0.6278], ["Si", 0.5048, 0.0007, 0.6313], ["Si", 0.6687, 0.3326, 0.6283], ["Si", 0.8348, 0.6654, 0.6282], ["Si", 0.8353, 0.1694, 0.6282], ["C", 0.1702, 0.6659, 0.6138], ["C", 0.3358, 0.9977, 0.6155], ["C", 0.1704, 0.166, 0.6139], ["C", 0.3367, 0.4994, 0.6144], ["C", 0.5036, 0.8338, 0.6149], ["C", 0.5022, 0.3327, 0.6146], ["C", 0.6688, 0.666, 0.6142], ["C", 0.8362, 0.0021, 0.6145], ["C", 0.6688, 0.1672, 0.6142], ["C", 0.837, 0.4999, 0.6147], ["C", 0.0018, 0.8329, 0.6145], ["C", 0.0048, 0.3332, 0.6142], ["Si", 0.1674, 0.6665, 0.5707], ["Si", 0.3339, 0.9994, 0.5716], ["Si", 0.1674, 0.1665, 0.5706], ["Si", 0.3341, 0.4998, 0.571], ["Si", 0.5005, 0.8336, 0.5712], ["Si", 0.5002, 0.3332, 0.5712], ["Si", 0.6665, 0.6661, 0.5709], ["Si", 0.8334, 0.0003, 0.5708], ["Si", 0.6665, 0.1665, 0.571], ["Si", 0.8339, 0.5, 0.5709], ["Si", 0.0003, 0.8332, 0.5709], ["Si", 0.0009, 0.3334, 0.5707], ["C", 0.1667, 0.5, 0.5564], ["C", 0.3333, 0.8333, 0.5564], ["C", 0.1667, 1.0, 0.5564], ["C", 0.3333, 0.3333, 0.5564], ["C", 0.5, 0.6667, 0.5564], ["C", 0.5, 0.1667, 0.5564], ["C", 0.6667, 0.5, 0.5564], ["C", 0.8333, 0.8333, 0.5564], ["C", 0.6667, 1.0, 0.5564], ["C", 0.8333, 0.3333, 0.5564], ["C", 0.0, 0.6667, 0.5564], ["C", 0.0, 0.1667, 0.5564], ["Si", 0.1667, 0.5, 0.513], ["Si", 0.3333, 0.8333, 0.513], ["Si", 0.1667, 1.0, 0.513], ["Si", 0.3333, 0.3333, 0.513], ["Si", 0.5, 0.6667, 0.513], ["Si", 0.5, 0.1667, 0.513], ["Si", 0.6667, 0.5, 0.513], ["Si", 0.8333, 0.8333, 0.513], ["Si", 0.6667, 1.0, 0.513], ["Si", 0.8333, 0.3333, 0.513], ["Si", 0.0, 0.6667, 0.513], ["Si", 0.0, 0.1667, 0.513], ["C", 0.1667, 0.6667, 0.4985], ["C", 0.3333, 0.0, 0.4985], ["C", 0.1667, 0.1667, 0.4985], ["C", 0.3333, 0.5, 0.4985], ["C", 0.5, 0.8333, 0.4985], ["C", 0.5, 0.3333, 0.4985], ["C", 0.6667, 0.6667, 0.4985], ["C", 0.8333, 0.0, 0.4985], ["C", 0.6667, 0.1667, 0.4985], ["C", 0.8333, 0.5, 0.4985], ["C", 0.0, 0.8333, 0.4985], ["C", 0.0, 0.3333, 0.4985], ["Si", 0.1667, 0.6667, 0.4552], ["Si", 0.3333, 0.0, 0.4552], ["Si", 0.1667, 0.1667, 0.4552], ["Si", 0.3333, 0.5, 0.4552], ["Si", 0.5, 0.8333, 0.4552], ["Si", 0.5, 0.3333, 0.4552], ["Si", 0.6667, 0.6667, 0.4552], ["Si", 0.8333, 0.0, 0.4552], ["Si", 0.6667, 0.1667, 0.4552], ["Si", 0.8333, 0.5, 0.4552], ["Si", 0.0, 0.8333, 0.4552], ["Si", 0.0, 0.3333, 0.4552], ["C", 1.0, 0.5, 0.4409], ["C", 0.1667, 0.8333, 0.4409], ["C", 0.0, 0.0, 0.4409], ["C", 0.1667, 0.3333, 0.4409], ["C", 0.3333, 0.6667, 0.4409], ["C", 0.3333, 0.1667, 0.4409], ["C", 0.5, 0.5, 0.4409], ["C", 0.6667, 0.8333, 0.4409], ["C", 0.5, 1.0, 0.4409], ["C", 0.6667, 0.3333, 0.4409], ["C", 0.8333, 0.6667, 0.4409], ["C", 0.8333, 0.1667, 0.4409], ["Si", 1.0, 0.5, 0.3975], ["Si", 0.1667, 0.8333, 0.3975], ["Si", 0.0, 0.0, 0.3975], ["Si", 0.1667, 0.3333, 0.3975], ["Si", 0.3333, 0.6667, 0.3975], ["Si", 0.3333, 0.1667, 0.3975], ["Si", 0.5, 0.5, 0.3975], ["Si", 0.6667, 0.8333, 0.3975], ["Si", 0.5, 1.0, 0.3975], ["Si", 0.6667, 0.3333, 0.3975], ["Si", 0.8333, 0.6667, 0.3975], ["Si", 0.8333, 0.1667, 0.3975], ["C", 0.1667, 0.6667, 0.383], ["C", 0.3333, 0.0, 0.383], ["C", 0.1667, 0.1667, 0.383], ["C", 0.3333, 0.5, 0.383], ["C", 0.5, 0.8333, 0.383], ["C", 0.5, 0.3333, 0.383], ["C", 0.6667, 0.6667, 0.383], ["C", 0.8333, 0.0, 0.383], ["C", 0.6667, 0.1667, 0.383], ["C", 0.8333, 0.5, 0.383], ["C", 0.0, 0.8333, 0.383], ["C", 0.0, 0.3333, 0.383], ["H", 0.1667, 0.6667, 0.3585], ["H", 0.3333, 0.0, 0.3585], ["H", 0.1667, 0.1667, 0.3585], ["H", 0.3333, 0.5, 0.3585], ["H", 0.5, 0.8333, 0.3585], ["H", 0.5, 0.3333, 0.3585], ["H", 0.6667, 0.6667, 0.3585], ["H", 0.8333, 0.0, 0.3585], ["H", 0.6667, 0.1667, 0.3585], ["H", 0.8333, 0.5, 0.3585], ["H", 0.0, 0.8333, 0.3585], ["H", 0.0, 0.3333, 0.3585], ["Si", 0.9981, 0.4996, 0.9969], ["Si", 0.1563, 0.8328, 0.9974], ["Si", 0.9964, 0.9991, 0.0018], ["Si", 0.1634, 0.3361, 0.9994], ["Si", 0.334, 0.6682, 0.9992], ["Si", 0.3279, 0.1661, 0.0002], ["Si", 0.4988, 0.5007, 0.9986], ["Si", 0.6669, 0.836, 0.0027], ["Si", 0.4927, 0.9989, 0.0012], ["Si", 0.6632, 0.3304, 0.9996], ["Si", 0.8301, 0.666, 0.0002], ["Si", 0.8266, 0.1639, 0.9989], ["C", 0.1653, 0.6682, 0.0121], ["C", 0.3252, 0.9983, 0.0138], ["C", 0.1636, 0.169, 0.0142], ["C", 0.3326, 0.5006, 0.0135], ["C", 0.4972, 0.8336, 0.0147], ["C", 0.4978, 0.3336, 0.0134], ["C", 0.6634, 0.665, 0.0144], ["C", 0.8325, 0.0026, 0.0153], ["C", 0.6624, 0.1658, 0.0146], ["C", 0.8309, 0.4984, 0.0131], ["C", 0.9945, 0.8317, 0.0152], ["C", 0.9956, 0.3324, 0.0131], ["Si", 0.1664, 0.6671, 0.0565], ["Si", 0.3311, 0.9992, 0.0574], ["Si", 0.1661, 0.1673, 0.0577], ["Si", 0.3334, 0.5, 0.0573], ["Si", 0.4988, 0.8329, 0.0579], ["Si", 0.4998, 0.3336, 0.0573], ["Si", 0.6659, 0.6656, 0.0578], ["Si", 0.8336, 0.001, 0.0581], ["Si", 0.6663, 0.1669, 0.0577], ["Si", 0.8333, 0.4994, 0.0571], ["Si", 0.9991, 0.8326, 0.0579], ["Si", 0.999, 0.3331, 0.0569], ["C", 0.1667, 0.5, 0.072], ["C", 0.3333, 0.8333, 0.072], ["C", 0.1667, 1.0, 0.072], ["C", 0.3333, 0.3333, 0.072], ["C", 0.5, 0.6667, 0.072], ["C", 0.5, 0.1667, 0.072], ["C", 0.6667, 0.5, 0.072], ["C", 0.8333, 0.8333, 0.072], ["C", 0.6667, 1.0, 0.072], ["C", 0.8333, 0.3333, 0.072], ["C", 0.0, 0.6667, 0.072], ["C", 0.0, 0.1667, 0.072], ["Si", 0.1667, 0.5, 0.1155], ["Si", 0.3333, 0.8333, 0.1155], ["Si", 0.1667, 1.0, 0.1155], ["Si", 0.3333, 0.3333, 0.1155], ["Si", 0.5, 0.6667, 0.1155], ["Si", 0.5, 0.1667, 0.1155], ["Si", 0.6667, 0.5, 0.1155], ["Si", 0.8333, 0.8333, 0.1155], ["Si", 0.6667, 1.0, 0.1155], ["Si", 0.8333, 0.3333, 0.1155], ["Si", 0.0, 0.6667, 0.1155], ["Si", 0.0, 0.1667, 0.1155], ["C", 0.1667, 0.6667, 0.1299], ["C", 0.3333, 0.0, 0.1299], ["C", 0.1667, 0.1667, 0.1299], ["C", 0.3333, 0.5, 0.1299], ["C", 0.5, 0.8333, 0.1299], ["C", 0.5, 0.3333, 0.1299], ["C", 0.6667, 0.6667, 0.1299], ["C", 0.8333, 0.0, 0.1299], ["C", 0.6667, 0.1667, 0.1299], ["C", 0.8333, 0.5, 0.1299], ["C", 0.0, 0.8333, 0.1299], ["C", 0.0, 0.3333, 0.1299], ["Si", 0.1667, 0.6667, 0.1732], ["Si", 0.3333, 0.0, 0.1732], ["Si", 0.1667, 0.1667, 0.1732], ["Si", 0.3333, 0.5, 0.1732], ["Si", 0.5, 0.8333, 0.1732], ["Si", 0.5, 0.3333, 0.1732], ["Si", 0.6667, 0.6667, 0.1732], ["Si", 0.8333, 0.0, 0.1732], ["Si", 0.6667, 0.1667, 0.1732], ["Si", 0.8333, 0.5, 0.1732], ["Si", 0.0, 0.8333, 0.1732], ["Si", 0.0, 0.3333, 0.1732], ["C", 1.0, 0.5, 0.1875], ["C", 0.1667, 0.8333, 0.1875], ["C", 0.0, 0.0, 0.1875], ["C", 0.1667, 0.3333, 0.1875], ["C", 0.3333, 0.6667, 0.1875], ["C", 0.3333, 0.1667, 0.1875], ["C", 0.5, 0.5, 0.1875], ["C", 0.6667, 0.8333, 0.1875], ["C", 0.5, 1.0, 0.1875], ["C", 0.6667, 0.3333, 0.1875], ["C", 0.8333, 0.6667, 0.1875], ["C", 0.8333, 0.1667, 0.1875], ["Si", 1.0, 0.5, 0.231], ["Si", 0.1667, 0.8333, 0.231], ["Si", 0.0, 0.0, 0.231], ["Si", 0.1667, 0.3333, 0.231], ["Si", 0.3333, 0.6667, 0.231], ["Si", 0.3333, 0.1667, 0.231], ["Si", 0.5, 0.5, 0.231], ["Si", 0.6667, 0.8333, 0.231], ["Si", 0.5, 1.0, 0.231], ["Si", 0.6667, 0.3333, 0.231], ["Si", 0.8333, 0.6667, 0.231], ["Si", 0.8333, 0.1667, 0.231], ["C", 0.1667, 0.6667, 0.2454], ["C", 0.3333, 0.0, 0.2454], ["C", 0.1667, 0.1667, 0.2454], ["C", 0.3333, 0.5, 0.2454], ["C", 0.5, 0.8333, 0.2454], ["C", 0.5, 0.3333, 0.2454], ["C", 0.6667, 0.6667, 0.2454], ["C", 0.8333, 0.0, 0.2454], ["C", 0.6667, 0.1667, 0.2454], ["C", 0.8333, 0.5, 0.2454], ["C", 0.0, 0.8333, 0.2454], ["C", 0.0, 0.3333, 0.2454], ["H", 0.1667, 0.6667, 0.27], ["H", 0.3333, 0.0, 0.27], ["H", 0.1667, 0.1667, 0.27], ["H", 0.3333, 0.5, 0.27], ["H", 0.5, 0.8333, 0.27], ["H", 0.5, 0.3333, 0.27], ["H", 0.6667, 0.6667, 0.27], ["H", 0.8333, 0.0, 0.27], ["H", 0.6667, 0.1667, 0.27], ["H", 0.8333, 0.5, 0.27], ["H", 0.0, 0.8333, 0.27], ["H", 0.0, 0.3333, 0.27], ["O", 0.2497, 0.0858, 0.7321], ["O", 0.6743, 0.8392, 0.9658], ["O", 0.4659, 0.3847, 0.7252], ["Hf", 0.8723, 0.845, 0.6934], ["O", 0.3956, 0.4052, 0.7851], ["O", 0.8281, 0.6617, 0.6668], ["O", 0.1748, 0.3245, 0.6664], ["O", 0.3226, 0.1788, 0.9624], ["O", 0.6718, 0.3365, 0.6665], ["O", 0.2951, 0.8962, 0.8591], ["Mg", 0.8274, 0.4989, 0.9372], ["Hf", 0.9523, 0.1363, 0.7559], ["O", 0.4722, 0.7534, 0.7292], ["N", 0.9344, 0.7985, 0.7837], ["Hf", 0.4675, 0.581, 0.8126], ["O", 0.7818, 0.2289, 0.8975], ["Hf", 0.6587, 0.9372, 0.8228], ["Hf", 0.2842, 0.2395, 0.7028], ["O", 0.3321, 0.1673, 0.6663], ["O", 0.4094, 0.1747, 0.7903], ["O", 0.8441, 0.2138, 0.7257], ["O", 0.0701, 0.486, 0.7227], ["Hf", 0.9459, 0.9306, 0.8227], ["O", 0.4638, 0.7543, 0.8406], ["Hf", 0.0167, 0.3261, 0.6922], ["Hf", 0.1069, 0.4755, 0.8076], ["N", 0.1477, 0.0636, 0.8432], ["O", 0.3447, 0.6587, 0.9608], ["O", 0.2257, 0.7861, 0.7352], ["Hf", 0.3094, 0.4199, 0.8765], ["N", 0.003, 0.4993, 0.9574], ["O", 0.7266, 0.7853, 0.8377], ["Hf", 0.7441, 0.7743, 0.7631], ["O", 0.8029, 0.1497, 0.9616], ["O", 0.1059, 0.3645, 0.8963], ["Hf", 0.5449, 0.3535, 0.7667], ["O", 0.1056, 0.2377, 0.7225], ["O", 0.4399, 0.2023, 0.8484], ["Hf", 0.929, 0.1699, 0.8848], ["O", 0.8738, 0.0699, 0.8445], ["Hf", 0.1675, 0.5175, 0.9345], ["O", 0.6464, 0.3026, 0.7293], ["Hf", 0.6595, 0.473, 0.6975], ["O", 0.4976, 0.1502, 0.9076], ["Mg", 0.1423, 0.1748, 0.9395], ["O", 0.7369, 0.7388, 0.9088], ["Hf", 0.4162, 0.0256, 0.8191], ["O", 0.0446, 0.5681, 0.8392], ["O", 0.0002, 0.0015, 0.6657], ["Mg", 0.6647, 0.168, 0.6918], ["O", 0.1212, 0.9027, 0.9008], ["O", 0.9311, 0.7437, 0.8449], ["Hf", 0.634, 0.0862, 0.9329], ["O", 0.831, 0.6647, 0.9621], ["O", 0.8649, 0.54, 0.7176], ["Hf", 0.9663, 0.8383, 0.9339], ["O", 0.688, 0.6728, 0.719], ["O", 0.1529, 0.8044, 0.666], ["O", 0.5232, 0.0097, 0.6678], ["O", 0.0118, 0.814, 0.718], ["Hf", 0.3838, 0.7919, 0.7648], ["Hf", 0.4842, 0.3186, 0.9334], ["Hf", 0.1399, 0.9039, 0.756], ["O", 0.2952, 0.609, 0.7892], ["O", 0.6429, 0.4362, 0.9021], ["O", 0.0037, 0.5642, 0.7797], ["O", 0.0171, 0.4973, 0.6661], ["O", 0.5321, 0.9717, 0.7892], ["O", 0.1671, 0.347, 0.9611], ["Hf", 0.728, 0.6213, 0.871], ["O", 0.9706, 0.3045, 0.7811], ["Hf", 0.6371, 0.2611, 0.8687], ["O", 0.841, 0.1866, 0.6661], ["Hf", 0.0788, 0.7198, 0.873], ["N", 0.2321, 0.3965, 0.8319], ["O", 0.2048, 0.6746, 0.8997], ["Hf", 0.507, 0.6809, 0.6907], ["N", 0.5076, 0.5028, 0.6701], ["O", 0.4856, 1.0, 0.9642], ["O", 0.0012, 0.9991, 0.9641], ["O", 0.6818, 0.8301, 0.6669], ["Hf", 0.2568, 0.2248, 0.8111], ["Hf", 0.8666, 0.396, 0.7484], ["O", 0.6568, 0.3262, 0.9606], ["O", 0.9134, 0.639, 0.902], ["Hf", 0.2728, 0.0808, 0.8797], ["Hf", 0.0766, 0.6688, 0.7013], ["O", 0.2582, 0.8769, 0.7901], ["O", 0.7359, 0.3826, 0.7847], ["N", 0.5991, 0.0712, 0.8462], ["O", 0.5134, 0.5186, 0.8545], ["O", 0.7448, 0.4597, 0.8459], ["O", 0.8518, 0.9461, 0.7311], ["O", 0.8164, 0.977, 0.7884], ["O", 0.6626, 0.5711, 0.7869], ["N", 0.5721, 0.8971, 0.9103], ["Hf", 0.4101, 0.803, 0.8803], ["Hf", 0.8636, 0.5876, 0.806], ["O", 0.5071, 0.5024, 0.9593], ["O", 0.5681, 0.7576, 0.7853], ["O", 0.9756, 0.0518, 0.9094], ["O", 0.1245, 0.8337, 0.9607], ["O", 0.3447, 0.6651, 0.6661], ["Hf", 0.5665, 0.7198, 0.932], ["O", 0.3948, 0.6037, 0.9009], ["O", 0.096, 0.1033, 0.7832], ["N", 0.3083, 0.264, 0.9036]]}, "definitions": "The barrier for holes is the channel's valence edge less the insulator's, and that for electrons is the insulator's conduction edge less the channel's. By our own rule, the glass's valence edge passes over one filled level for every 20 anions, which in oxides usually puts it 0.2 to 0.7 eV under the highest, and with nitrogen can put it further. Its conduction edge passes over up to as many empty levels that are spread over fewer than ten atoms.", "run_times": ["r²SCAN and HSE06 on the channel's crystal (8 atoms): 8 s on 16 vCPUs (Intel Xeon).", "melt, quench and vibrations of the glass with PET-MAD, 6 runs (104 atoms): 2,683 to 4,597 s each on 4 vCPUs (AMD EPYC).", "r²SCAN relaxation of the glass in the DFT code, 6 runs (104 atoms): 285 to 1,896 s each on 16 vCPUs (Intel Xeon).", "levels of the glass in the DFT code, once with HSE06 and twice with dielectric-dependent PBE0, 6 runs (104 atoms): 720 to 945 s each on 16 vCPUs (Intel Xeon).", "melt and quench of the insulator on the channel with PET-MAD, 10 runs (275 atoms): 876 to 2,430 s each on 16 vCPUs (AMD EPYC, Intel Xeon).", "r²SCAN relaxation of the stack in the DFT code, 10 runs (371 atoms): 260 to 556 s each on 16 vCPUs (Intel Xeon)."]}